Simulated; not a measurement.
{"formula": "TlMnCrCl6", "space_group": "P312", "property": "effective masses", "method": {"name": "r²SCAN+U+rVV10 without spin–orbit coupling or phonons, as the bare bands' conductivity masses, averaged over each edge's carriers at 300 K", "program": "The DFT code and BoltzTraP2 26.3.1", "known_error": "We have no test on magnets, whose masses depend strongly on the functional and the U."}, "notes": ["A carrier's mass is the harmonic mean over directions.", "The distance to the next band is the least at one k-point, among the states within 0.1 eV of the edge.", "A density-of-states mass is that of one band with both spins which would hold as many carriers.", "Spin–orbit coupling on its heavy atoms can change the masses markedly.", "The moments are held in their order, which a real crystal may have lost at 300 K. Another order, even of nearly the same energy, can halve or double a heavy mass.", "These masses can depend strongly on the U, and with the same U two codes differed by a quarter in one of our tests. Real carriers in such a crystal may hop as small polarons, which are left out.", "Coordinates of k are in the reciprocal axes of the conventional cell.", "The remaining notes are on the crystal's structure and ground state.", "In our tests on five chlorides and bromides, the gap in r²SCAN with a U was up to 1.5 eV too narrow.", "r²SCAN+U+rVV10 can choose the wrong magnetic order, or give one to a crystal that really has none."], "caution": "The crystal's structure or ground state is in some doubt; see the notes after the results.", "values": {"electron_mass_mₑ": 2.5, "electron_masses_by_direction_mₑ": {"in the ab plane": 2.9, "along c": 2.0}, "electron_density_of_states_mass_mₑ": 2.2, "effective_density_of_conduction_states_at_300_K_per_cm3": 8.3e+19, "conduction_bottom_at": "near k = (0.33, 0.33, 0.39)", "distance_to_the_next_conduction_band_of_its_spin_eV": 0.21, "distance_to_the_conduction_bottom_of_the_other_spin_eV": 1.33, "hole_mass_mₑ": 1.6, "hole_masses_by_direction_mₑ": {"in the ab plane": 1.8, "along c": 1.4}, "hole_density_of_states_mass_mₑ": 1.5, "effective_density_of_valence_states_at_300_K_per_cm3": 4.8e+19, "valence_top_at": "near k = (0.32, 0.32, 0.18)", "distance_to_the_next_valence_band_of_its_spin_eV": 0.36, "distance_to_the_valence_top_of_the_other_spin_eV": 0.5}, "structure": {"cell": {"a": 6.355, "c": 6.947}, "sites": [["Tl", "1a", 0, 0, 0], ["Mn", "1d", "1/3", "2/3", 0.5], ["Cr", "1f", "2/3", "1/3", 0.5], ["Cl", "6l", 0.3771, 0.0199, 0.3018]], "relaxed_in": "r²SCAN+U+rVV10 (U = 1.7 eV on Mn and 1 eV on Cr)", "starting_structure": "a calculated one from the Alexandria database"}, "ground_state": {"method": "r²SCAN+U+rVV10", "program": "dft", "energy_above_hull_meV_per_atom": 35, "magnetic_order": "ferromagnetic", "kind_of_order_is_decided_in_this_method": false}, "notes_on_the_results": {"notes": ["The remaining notes are on the crystal's structure and ground state.", "The magnetic order is undecided, since the lowest states are too close to rank with confidence.", "The gap depends on the order: in r²SCAN+U+rVV10 and on the same k-points, another state, with opposed spins and no net moment, has a gap that is 0.22 eV wider."]}, "run_times": {"this_property": ["r²SCAN+U+rVV10 single point with band energies, 5 runs (9 atoms, 192 k-points, spin-polarised): from 19 s (bands at 38 k-points) to 33 s (bands at 320 k-points) on 16 vCPUs, summing to 2.1 min.", "r²SCAN+U+rVV10 single point with band energies (9 atoms, 192 k-points, bands at 1 k-point, spin-polarised): 26 s on 4 vCPUs (Intel Xeon).", "BoltzTraP2, band interpolation and Boltzmann transport (9 atoms, 5 bands, 269 irreducible k-points): 4 s on 4 vCPUs (AMD EPYC).", "Together these used 36 vCPU-minutes."]}}